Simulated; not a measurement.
{"what": "One Xe atom of 4 eV hits bare Pt(111), at 45° from the normal, as an ion from a plasma would", "aimed_at": "point 6 of an evenly scattered sequence, travelling at 107° from the x axis", "series": "Other records change one of the energy, the projectile, the angle, the aim and the surface.", "method": "Born–Oppenheimer dynamics on r²SCAN forces from plane-wave PAW DFT in VASP, at a cutoff of 400 eV, with the PAW files Pt and Xe_GW, the Γ point, Gaussian smearing of 0.2 eV and no dipole correction. Our script moved the atoms by velocity Verlet, with a varying time step. The slab was relaxed in r²SCAN, to forces of 0.02 eV/Å, and starts at rest, with no thermal or zero-point motion. The Xe arrives as a neutral atom with 4 eV far from the surface, and stands for an ion that has been neutralised on its way in. The atoms at the slab's back are on weak springs, with friction and a mass of at least 16 daltons, so that they take up the shock as a deep solid would. Atoms over 5.5 Å to the side of the first contact have a weaker friction, which takes up what would have spread sideways, unless the projectile has touched them or they're off their sites. Spin-polarised states are tried as atoms come loose, but only for H and for those with two or more unpaired electrons when free, and not always for fast ones, which can be taken out from 1 Å beyond a bond's length. If a trial's state is lower, and the atom or group that gains the moment is loose, that gets the difference back as motion, having been pulled back by too high a state. Otherwise the difference is lost. Whatever comes clear of the slab is taken out of the cell, and its energy is corrected for the rest of its way by calculating it and the slab apart. The run ends 60 fs after the last atom had 1 eV or was on its way out, or at a limit of time or steps. It goes on for up to 510 fs after the hardest collision while a halogen, or a projectile heavier than He, is driven in and most of the energy is potential, since it may then rebound. If a bond has changed, an atom other than H is over 2 Å from its place, or the slab has gained or lost an atom, it's then relaxed with its back held, which is a sudden quench.", "surface": "The slab was cut from the bulk crystal, with 5 atomic layers. The lowest 2 are held at the bulk's places. For this impact it was repeated sideways, to 2.33 times the area. The cell is Pt₁₄₀, over 187 Å², and 9.0 Å thick. Here only 28 atoms count as its back, and the rest are free.", "known_errors": "This is one trajectory, and no yield or mean. The first collision changes smoothly with the aim and the energy, but what leaves and what damage stays can change wholly with a shift of a few tenths of an Å, as a real surface's vibrations would bring. The surface is undamaged, where one under a plasma is soon disordered. The electrons stay in their ground state, so an ion's neutralisation energy and any heating of the electrons are left out. The usual cells' sizes and frictions were tested with the learned potential NEP89 and a ZBL repulsion, on 780 impacts of Ar at 25 to 75 eV on 13 surfaces, against cells of about 800 to 1,500 atoms, which for the amorphous ones were wider but no deeper. The projectile's fate was the same in 97%, and the energy that it kept differed by a mean 0.4% of the impact's. Where either cell lost an atom off its top, both lost as many in about 70%. The counts of broken bonds differed by 28% of their mean. In r²SCAN this method passed our check against measured scattering and trapping of noble gases on Pt and W, which doesn't test damage or sputtering. For Xe of 4 to 14 eV on Pt(111), the 89 of 96 trajectories that left at the measured angles lost a mean 47% of their energy, against 53% measured at 800 K (Rettner, Barker and Bethune, Phys. Rev. Lett. 67, 2183 (1991), read off a later replot). Their mean error was 11% of the loss, and 34% of its larger changes, of which 94% had the right sign. That met the mark that we had set beforehand. Of He atoms of 8, 15 and 25 eV on W(100), in a narrower cell of 64 atoms with the c(2×2) reconstruction, 0 of 32, 4 of 32, 9 of 32 weren't reflected, which a thin slab and a short run overstate, against 1%, 6%, 20% measured (van Gorkum and Kornelsen, Radiat. Eff. 52, 25 (1980)). That met the mark that we had set beforehand.", "depths": "Depths count down from the host's top, which is the highest atom of its own elements in the slab at rest, outside any loose molecule, and are negative above that. Bonds are judged by distance.", "first_atoms_near_the_line_of_flight_in_r²SCAN": [{"atom": "Pt", "depth_Å": 0.0, "off_the_line_by_Å": 1.61, "bonded_to": "9 Pt", "its_shortest_bond_Å": 2.77, "Bader_charge_e": -0.05}, {"atom": "Pt", "depth_Å": 0.0, "off_the_line_by_Å": 0.84, "bonded_to": "9 Pt", "its_shortest_bond_Å": 2.77, "Bader_charge_e": -0.05}, {"atom": "Pt", "depth_Å": 0.0, "off_the_line_by_Å": 1.92, "bonded_to": "9 Pt", "its_shortest_bond_Å": 2.77, "Bader_charge_e": -0.05}, {"atom": "Pt", "depth_Å": 2.33, "off_the_line_by_Å": 0.52, "bonded_to": "12 Pt", "its_shortest_bond_Å": 2.77, "Bader_charge_e": 0.04}], "outcome_in_r²SCAN": "The Xe is reflected, and keeps 2.72 eV (68.1% of its energy). Nothing else leaves within 478 fs. No bond is left broken or new.", "the_trajectory_in_r²SCAN": {"fs": 478, "steps": 85, "the_projectile's_greatest_depth_Å": -2.18, "its_closest_approaches_Å": {"Pt": 2.28}, "what_came_clear": [{"what": "Xe", "through": "the top", "clear_after_fs": 418, "kinetic_energy_far_away_eV": 2.72, "degrees_from_the_normal": 63, "turned_by_degrees": 72, "cost_of_the_rest_of_its_way_when_taken_out_eV": 0.04}], "greatest_kinetic_energy_of_one_of_the_slab's_atoms_eV": {"Pt": {"in_the_trajectory": 0.67, "from_a_head-on_collision_of_two_free_atoms": 3.85}}, "where_the_energy_is_at_the_end_eV": {"the_motion_of_all_that_left": 2.72, "the_motion_of_all_that_stayed": 0.4, "potential_energy": 0.6, "taken_up_by_friction": 0.27, "lost_by_the_total's_error": 0.0}, "some_steps": {"columns": ["fs", "the projectile's depth, Å", "its kinetic energy, eV", "its nearest atom, Å", "the slab's kinetic energy, eV", "the potential energy, eV"], "rows": [[1.3, -4.35, 4.06, "Pt 4.47", 0.0, -0.06], [27.2, -3.9, 4.09, "Pt 4.12", 0.0, -0.09], [53.7, -3.43, 4.12, "Pt 3.63", 0.0, -0.11], [80.1, -2.97, 4.06, "Pt 3.05", 0.0, -0.06], [107.1, -2.52, 3.67, "Pt 2.53", 0.01, 0.31], [130.4, -2.23, 2.43, "Pt 2.28", 0.21, 1.36], [142.4, -2.18, 2.15, "Pt 2.31", 0.54, 1.3], [178.4, -2.31, 2.48, "Pt 2.88", 0.57, 0.95], [244.4, -2.88, 2.84, "Pt 3.14", 0.45, 0.69], [304.4, -3.47, 2.84, "Pt 3.73", 0.61, 0.51], [334.4, -3.77, 2.82, "Pt 4.07", 0.64, 0.47], [394.4, -4.35, 2.78, "Pt 4.55", 0.54, 0.52], [436.4, null, null, null, 0.5, 0.55], [478.4, null, null, null, 0.4, 0.6]]}}, "the_hardest_collision": {"about": "The step with the greatest force on the projectile, before anything had left. Its potential energy counts from the slab at rest and the projectile far away, and is a single point in each method on r²SCAN's structures. ", "fs": 130.4, "depth_Å": -2.23, "nearest_atom": "Pt", "distance_Å": 2.28, "r²SCAN_force_eV_per_Å": 7.0, "the_projectile's_kinetic_energy_eV": 2.43, "potential_energy_eV": {"r²SCAN": 1.36, "r²SCAN+rVV10": 1.06, "PBEsol": 1.02, "RPBE": 2.06}, "the_methods'_spread": "1.04 eV, which is 26% of the impact's energy"}, "tests": [{"test": "The whole impact again in r²SCAN, in a larger cell (Pt₂₅₈, over 287 Å² and 11.5 Å thick)", "outcome": "The Xe is reflected, and keeps 2.81 eV (70.2% of its energy). Nothing else leaves within 466 fs. No bond is left broken or new.", "the_projectile's_greatest_depth_Å": -2.19, "the_fastest_recoil_eV": 0.63}], "starting_structure": {"about": "36 atoms at and beneath the first contact, relaxed in r²SCAN. All places are in Cartesian Å, with x and y from the aim, and z from the host's top. The line of flight crosses x = y = 0 at z = 2.00.", "cell": [[14.422, 2.776, 0.0], [-9.615, 11.102, 0.0], [0.0, 0.0, 23.0]], "atoms": ["Pt 0.06 -0.27 0.00", "Pt 0.06 -3.05 0.00", "Pt 2.47 -1.66 0.00", "Pt -2.34 1.11 0.00", "Pt 2.47 -4.44 0.00", "Pt 2.47 3.89 0.00", "Pt -4.74 -3.05 0.00", "Pt -2.34 3.89 0.00", "Pt -2.34 -1.66 0.00", "Pt 2.47 1.11 0.00", "Pt 0.06 2.50 0.00", "Pt -2.34 -4.44 0.00", "Pt 4.87 -0.27 0.00", "Pt 0.06 -5.83 0.00", "Pt 4.87 -3.05 0.00", "Pt -4.74 -0.28 0.00", "Pt -0.74 -1.66 -2.33", "Pt 1.67 -0.27 -2.33", "Pt 1.67 -3.05 -2.33", "Pt -0.74 1.12 -2.33", "Pt -0.74 -4.44 -2.33", "Pt -3.14 -0.27 -2.33", "Pt 4.07 -1.66 -2.33", "Pt 1.67 2.50 -2.33", "Pt -3.14 -3.05 -2.33", "Pt 4.07 1.12 -2.33", "Pt 1.67 -5.82 -2.33", "Pt -3.14 2.50 -2.33", "Pt 4.07 -4.43 -2.33", "Pt -0.74 3.89 -2.33", "Pt 0.87 -1.66 -4.62", "Pt -1.54 -0.27 -4.62", "Pt 0.87 1.12 -4.62", "Pt -1.54 -3.04 -4.63", "Pt 3.27 -0.27 -4.62", "Pt 0.87 -4.43 -4.62"]}, "run_times": ["r²SCAN relaxation in VASP, 2 runs (140 to 258 atoms): 4,048 to 23,901 s each on 32 vCPUs (AMD EPYC).", "single points of a free atom or molecule in VASP, in several spin states (r²SCAN) (1 atoms): 139 s on 16 vCPUs (AMD EPYC).", "a leg of a r²SCAN trajectory in VASP, 7 runs (141 to 259 atoms): 1,097 to 17,205 s each on 32 vCPUs (AMD EPYC).", "single points in VASP (r²SCAN, r²SCAN+rVV10, PBEsol, RPBE), 2 runs (140 to 141 atoms): 1,139 to 1,223 s each on 32 vCPUs (Intel Xeon).", "single points of a free atom or molecule in VASP, in several spin states (r²SCAN, r²SCAN+rVV10, PBEsol, RPBE) (1 atoms): 111 s on 16 vCPUs (AMD EPYC).", "r²SCAN single point in VASP, with Bader's charges by critic2 (140 atoms): 1,088 s on 32 vCPUs (Intel Xeon)."]}